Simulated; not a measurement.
{"formula": "Ag8SiTe6", "space_group": "Pmn2_1", "property": "spin–orbit splittings at the band edges", "method": {"name": "r²SCAN with spin–orbit coupling", "program": "dft", "known_error": "In our tests on 11 semiconductors with no atom heavier than tellurium, r²SCAN's split-off energies were typically 5% under the measured ones (in Carrier and Wei, arXiv:cond-mat/0403409), while its gaps are usually too narrow, and its spin splittings have had only one test against measurement (Sakano et al., arXiv:1205.3005)."}, "notes": ["The bands, and so the gap, were made self-consistent with spin–orbit coupling, with no atom moved.", "Coordinates of k are in the reciprocal axes of the conventional cell.", "The remaining notes are on the crystal's structure and ground state.", "r²SCAN+rVV10 puts Cu's and Ag's filled d levels too high, so such a compound's gap is typically 0.6 to 1.1 eV too narrow, and can close.", "With spin–orbit coupling a gap in r²SCAN+rVV10 is usually too narrow, so it needn't be nearer the real one than the gap without."], "caution": "The crystal's structure or ground state is in some doubt; see the notes after the results.", "structure": {"cell": {"a": 8.19, "b": 8.091, "c": 11.603}, "sites": [["Ag", "2a", 0, 0.0925, 0], ["Ag", "2a", 0, 0.2219, 0.4176], ["Ag", "4b", 0.1805, 0.6509, 0.1275], ["Ag", "4b", 0.1878, 0.0189, 0.2126], ["Ag", "4b", 0.2118, 0.6033, 0.8014], ["Si", "2a", 0, 0.7467, 0.4736], ["Te", "2a", 0, -0.0031, 0.5978], ["Te", "2a", 0, 0.308, 0.1865], ["Te", "2a", 0, 0.4904, 0.5931], ["Te", "2a", 0, 0.7663, 0.9461], ["Te", "4b", 0.2447, 0.2508, 0.8559]], "relaxed_in": "r²SCAN+rVV10", "starting_structure": "a calculated one from the Alexandria database"}, "values": {"r²SCAN_gap_without_the_coupling_eV": 0.82, "r²SCAN_gap_with_the_coupling_eV": 0.68, "valence_top_at": "near k = (0, 0.02, 0)", "conduction_bottom_at": "near k = (0.02, 0, 0)", "valence_spin_splitting_meV": 19, "valence_spin_splitting_coefficient_α_eV_Å": 0.67, "conduction_spin_splitting_meV": 10, "conduction_spin_splitting_coefficient_α_eV_Å": 0.33}, "ground_state": {"method": "r²SCAN+rVV10", "program": "dft", "energy_above_hull_meV_per_atom": 0, "magnetic_order": "none"}, "notes_on_the_results": {"notes": ["Without the coupling, neither edge is a threefold level that lies clear of the other bands, so no split-off energy is given.", "Spins at the valence edge: the band's two branches lie 19 meV apart. The edge lies 0.016 Å⁻¹ from Γ, where time reversal makes them meet, and 6.9 meV higher than the band there. Near Γ they part by 2αk, with a linear coefficient α of 0.67 eV Å along [0 1 0], 0.29 along [1 0 0], and next to nothing at right angles to both. The spins keep mostly to one axis, along [1 0 0]. Their component along it makes up 91% of their squared length, with each direction of k weighted by its splitting squared. But the spin–orbit field that splits the branches keeps less to one axis than the spins do, since they follow it more fully along some axes than along others. The field's share, which is the largest α² over the sum of α² along α's three principal axes, is 84%, and counts as the overall share. Rashba's pattern makes up 79% of the spins' squared length, with the same weights.", "Spins at the conduction edge: the band's two branches lie 10 meV apart. The edge lies 0.016 Å⁻¹ from Γ, where time reversal makes them meet, and under 1 meV lower than the band there. Near Γ they part by 2αk, with a linear coefficient α of 0.33 eV Å along [1 0 0], 0.26 along [0 1 0], and next to nothing at right angles to both. The spins circle round the point at right angles to k, in Rashba's pattern. Their component along any one axis makes up at most 61% of their squared length, with each direction of k weighted by its splitting squared. Rashba's pattern makes up 99% of the spins' squared length, with the same weights.", "The remaining notes are on the crystal's structure and ground state.", "Learned potentials relaxed some other structures of this formula and put them higher, and DFT didn't calculate them, so one may still be lower.", "The ground state's band edges weren't searched for again with spin–orbit coupling, so its gap with that may be too wide."]}, "run_times": {"this_property": ["r²SCAN single point (30 atoms, 18 k-points): 73 s on 4 vCPUs (Intel Xeon).", "r²SCAN single point (30 atoms, 72 k-points): 49 s on 16 vCPUs (Intel Xeon).", "r²SCAN single point with band energies, 3 runs (30 atoms, 36 k-points): from 15 s (bands at 7 k-points) to 1.9 min (bands at 66 k-points) on 16 vCPUs, summing to 2.5 min.", "r²SCAN+SOC single point with band energies (30 atoms, 24 k-points, with a search for the band edges over many further k-points): 14 min on 16 vCPUs (Intel Xeon).", "Together these used 4.8 vCPU-hours."]}}